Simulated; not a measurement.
{"formula": "In7GaBi4", "space_group": "C2/m", "property": "Bader charges", "method": {"name": "r²SCAN+rVV10, with Bader's analysis of the density", "program": "our DFT code", "known_error": "In our tests on over 100 crystals, our DFT code's and VASP's mean charges of an element differed by 0.01 e in the median, and by about 0.3 e at most, in perchlorates, where our DFT code's match a calculation with all the electrons."}, "notes": ["A Bader charge is not an oxidation state: in a salt it's usually smaller, and in an alloy it also counts how the atoms share the space.", "Our own script averages the atoms' charges, and gives any maximum of the density on a bond between two like atoms of a non-metal or metalloid to those atoms.", "Electrons between the atoms, as in an electride, count as an atom's unless the density has a maximum there.", "The values leave out spin–orbit coupling."], "caution": "The crystal's structure or ground state is in some doubt; see the notes after the results.", "values": {"mean_charges_e": {"In": 0.21, "Ga": -0.07, "Bi": -0.36}, "mean_basin_volumes_Å3": {"In": 27.3, "Ga": 26.6, "Bi": 35.4}}, "structure": {"cell": {"a": 14.878, "b": 5.632, "c": 10.625, "beta": 126.15}, "sites": [["In", "2a", 0, 0, 0], ["In", "4i", 0.1477, 0, 0.8446], ["In", "4i", 0.2933, 0, 0.7165], ["In", "4i", 0.4533, 0, 0.5954], ["Ga", "2b", 0, 0.5, 0], ["Bi", "4i", 0.1086, 0, 0.3668], ["Bi", "4i", 0.2835, 0, 0.2027]], "relaxed_in": "r²SCAN+rVV10", "starting_structure": "a calculated one from the Alexandria database"}, "ground_state": {"method": "r²SCAN+rVV10", "program": "our DFT code", "energy_above_hull_meV_per_atom": 103, "magnetic_order": "none"}, "notes_on_the_results": {"notes": ["The remaining notes are on the crystal's structure and ground state.", "Started from a learned potential's guess instead, DFT relaxes the crystal into another form, with space group C2/m and 30.01 Å³ per atom, which is 28 meV per atom lower, and which the energy above the hull doesn't count."]}, "run_times": {"this_property": ["Our DFT code, r²SCAN+rVV10 single point with Bader charges (12 atoms, 288 k-points): 17 s on 16 vCPUs (AMD EPYC)."]}}